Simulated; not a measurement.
{"material": "Al₀.₁₂₅Ga₀.₈₇₅As₀.₅₆₂₅P₀.₄₃₇₅/ZnS₀.₃₇₅Se₀.₂₅Te₀.₃₇₅ on Ge(110)", "family": "junctions between semiconductors of different families", "design": {"substrate": "Ge", "face": "110", "first": "Al0.125Ga0.875As0.5625P0.4375", "second": "ZnS0.375Se0.25Te0.375"}, "junction": "Al₀.₁₂₅Ga₀.₈₇₅As₀.₅₆₂₅P₀.₄₃₇₅/ZnS₀.₃₇₅Se₀.₂₅Te₀.₃₇₅ on Ge(110)", "substrate": "Ge", "face": "110", "method": "VASP. Each layer is strained to the substrate's lattice and relaxed in r²SCAN+rVV10. Its band edges are HSE06's, plus the shift that spin–orbit coupling gives the valence edge in r²SCAN. A superlattice of the two, relaxed in r²SCAN, lines them up. An alloy's conduction edge is the centre of its lowest unfolded valley. Its valence edge comes from the centre of its cell's three top levels, split again by the standard three-band formula, with its parents' calculated splitting under this strain and the cell's own strength of spin–orbit coupling.", "check_against_measurements": {"summary": "Against 14 measured junctions between families, the barrier for holes missed by 0.38 eV on average and by up to 0.75. Ten have germanium or its tin alloy as one side, six of them from one laboratory, and all ten steps came out too large in size. Only two join a III–V to a II–VI, and both came out about 0.2 eV too small. The other two, with silicon and copper chloride, came out 0.6 eV too small, and silicon-rich layers were left out of these rules after that was seen. Ten were measured on (001), where the offset depends on the interface's make-up, and all were calculated on (110). Barriers for electrons missed by 0.34 on average, their changes were no better than predicting none, and the gaps weren't scored.", "properties": {"barrier for holes": {"bar": "missed, with values 0.38 eV off on average against a bar of 0.34, though its error in a change is 0.17 where predicting no change has 0.49", "least_change_taken_as_resolved": "0.65 eV"}}, "failed": {"barrier for electrons": "an error in a change of 0.34 eV, against a bar of 0.17 and 0.33 for predicting no change"}}, "limits": "The atoms are at rest and the interfaces abrupt. Each layer is taken as coherent and uniform, whether or not it could be grown so. This method's gaps are mostly too small, by up to about 0.3 eV in cubic III–V compounds, 0.5 in cubic II–VI ones and 0.9 in ZnO, so it can close a narrow gap that is really open. Real interfaces between families mix and dope each other, which is left out. Against the centre of the top levels in cells of 256 atoms, in r²SCAN without spin–orbit coupling, an alloy's valence edge was mostly within 0.04 eV, but up to 0.12 too low in alloys of very unlike anions, whose highest, partly localised level lay up to 0.18 above it. The small cell also mixes the valleys, so the conduction edge can lie 0.3 eV above the cell's lowest level, and is then uncertain by about 0.1.", "definition": "A barrier is the step in energy that a carrier meets in passing from the first layer into the second, as the mean of the superlattice's two interfaces. For electrons it is the second layer's conduction edge less the first's, and for holes the first layer's valence edge less the second's.", "barriers_eV": {"HSE06": {"electrons": 0.095, "holes": 0.387}, "HSE06 with spin–orbit coupling": {"electrons": 0.095, "holes": 0.26}}, "alignment_as_calculated": "of type I, with both carriers in the first layer, though its smaller barrier is near enough to zero for the method's error to change the type", "first_layer": {"material": "Al0.125Ga0.875As0.5625P0.4375", "cell": "one special quasirandom structure of 32 atoms", "unstrained_a_by_Vegards_law_A": 5.559, "mean_strain_in_plane_percent": 1.64, "strain_along_growth_axis_percent": -0.84, "mean_tensile_stress_in_plane_GPa": 2.8, "mean_bond_lengths_A": {"Al–As": 2.457, "Al–P": 2.387, "Ga–As": 2.457, "Ga–P": 2.39}, "band_gap_eV": {"HSE06": 1.77, "HSE06 with spin–orbit coupling": 1.731}, "HSE06_valleys_above_conduction_edge_eV": {"Γ": [0.0], "L": [0.06, 0.05, 0.28, 0.26], "X": [0.24, 0.24, 0.2], "Δ": [0.22, 0.22, 0.24]}, "splitting_of_top_two_valence_bands_from_its_parents_under_this_strain_eV": 0.14, "small_cells_own_highest_level_above_the_valence_edge_eV": 0.004, "structure_before_relaxing": {"cell_A": [[7.99, 0.0, 0.0], [0.0, 11.3, 0.0], [0.0, 0.0, 7.785]], "symbols": ["Al", "As", "Ga", "As", "Ga", "P", "Ga", "P", "Ga", "As", "Ga", "P", "Ga", "P", "Ga", "P", "Ga", "As", "Ga", "As", "Ga", "As", "Al", "As", "Ga", "As", "Ga", "As", "Ga", "P", "Ga", "P"], "positions_A": [[0.0, 0.0, 0.973], [0.0, 1.412, 2.92], [1.998, 2.825, 2.92], [1.998, 4.238, 0.973], [0.0, 0.0, 4.866], [0.0, 1.412, 6.812], [1.998, 2.825, 6.812], [1.998, 4.238, 4.866], [0.0, 5.65, 0.973], [0.0, 7.062, 2.92], [1.998, 8.475, 2.92], [1.998, 9.888, 0.973], [0.0, 5.65, 4.866], [0.0, 7.062, 6.812], [1.998, 8.475, 6.812], [1.998, 9.888, 4.866], [3.995, 0.0, 0.973], [3.995, 1.412, 2.92], [5.993, 2.825, 2.92], [5.993, 4.238, 0.973], [3.995, 0.0, 4.866], [3.995, 1.412, 6.812], [5.993, 2.825, 6.812], [5.993, 4.238, 4.866], [3.995, 5.65, 0.973], [3.995, 7.062, 2.92], [5.993, 8.475, 2.92], [5.993, 9.888, 0.973], [3.995, 5.65, 4.866], [3.995, 7.062, 6.812], [5.993, 8.475, 6.812], [5.993, 9.888, 4.866]]}, "structure_after_relaxing": {"cell_A": [[7.99, 0.0, 0.0], [0.0, 11.3, 0.0], [0.0, 0.0, 7.796]], "symbols": ["Al", "As", "Ga", "As", "Ga", "P", "Ga", "P", "Ga", "As", "Ga", "P", "Ga", "P", "Ga", "P", "Ga", "As", "Ga", "As", "Ga", "As", "Al", "As", "Ga", "As", "Ga", "As", "Ga", "P", "Ga", "P"], "positions_A": [[0.054, -0.014, 0.924], [0.015, 1.398, 2.935], [1.995, 2.863, 2.978], [1.99, 4.258, 0.955], [0.004, -0.056, 4.919], [0.017, 1.393, 6.808], [1.955, 2.805, 6.772], [1.989, 4.258, 4.898], [0.002, 5.703, 0.929], [0.016, 7.097, 2.938], [1.992, 8.548, 2.926], [1.99, 9.88, 0.951], [0.051, 5.656, 4.917], [0.013, 7.095, 6.805], [1.999, 8.464, 6.816], [1.992, 9.882, 4.893], [3.94, -0.049, 0.966], [3.98, 1.399, 2.939], [5.995, 2.822, 2.926], [6.001, 4.259, 0.947], [3.992, -0.093, 4.883], [3.983, 1.401, 6.807], [6.042, 2.756, 6.816], [5.998, 4.262, 4.898], [3.994, 5.691, 0.923], [3.978, 7.093, 2.939], [5.997, 8.501, 2.975], [5.999, 9.886, 0.954], [3.942, 5.645, 4.924], [3.981, 7.092, 6.805], [5.99, 8.421, 6.773], [5.999, 9.882, 4.896]]}}, "second_layer": {"material": "ZnS0.375Se0.25Te0.375", "cell": "one special quasirandom structure of 32 atoms", "unstrained_a_by_Vegards_law_A": 5.709, "mean_strain_in_plane_percent": -1.03, "strain_along_growth_axis_percent": 0.92, "mean_tensile_stress_in_plane_GPa": -1.1, "mean_bond_lengths_A": {"Zn–S": 2.358, "Zn–Se": 2.453, "Zn–Te": 2.587}, "band_gap_eV": {"HSE06": 2.251, "HSE06 with spin–orbit coupling": 2.086}, "HSE06_valleys_above_conduction_edge_eV": {"Γ": [0.0], "L": [0.97, 0.97, 0.79, 0.81], "X": [1.02, 1.02, 0.88], "Δ": [1.11, 1.11, 0.97]}, "splitting_of_top_two_valence_bands_from_its_parents_under_this_strain_eV": 0.069, "small_cells_own_highest_level_above_the_valence_edge_eV": 0.078, "structure_before_relaxing": {"cell_A": [[7.99, 0.0, 0.0], [0.0, 11.3, 0.0], [0.0, 0.0, 8.124]], "symbols": ["Zn", "S", "Zn", "Se", "Zn", "Te", "Zn", "Se", "Zn", "S", "Zn", "Se", "Zn", "Se", "Zn", "S", "Zn", "Te", "Zn", "Te", "Zn", "Te", "Zn", "Te", "Zn", "S", "Zn", "S", "Zn", "Te", "Zn", "S"], "positions_A": [[0.0, 0.0, 1.016], [0.0, 1.412, 3.047], [1.998, 2.825, 3.047], [1.998, 4.238, 1.016], [0.0, 0.0, 5.078], [0.0, 1.412, 7.109], [1.998, 2.825, 7.109], [1.998, 4.238, 5.078], [0.0, 5.65, 1.016], [0.0, 7.062, 3.047], [1.998, 8.475, 3.047], [1.998, 9.888, 1.016], [0.0, 5.65, 5.078], [0.0, 7.062, 7.109], [1.998, 8.475, 7.109], [1.998, 9.888, 5.078], [3.995, 0.0, 1.016], [3.995, 1.412, 3.047], [5.993, 2.825, 3.047], [5.993, 4.238, 1.016], [3.995, 0.0, 5.078], [3.995, 1.412, 7.109], [5.993, 2.825, 7.109], [5.993, 4.238, 5.078], [3.995, 5.65, 1.016], [3.995, 7.062, 3.047], [5.993, 8.475, 3.047], [5.993, 9.888, 1.016], [3.995, 5.65, 5.078], [3.995, 7.062, 7.109], [5.993, 8.475, 7.109], [5.993, 9.888, 5.078]]}, "structure_after_relaxing": {"cell_A": [[7.99, 0.0, 0.0], [0.0, 11.3, 0.0], [0.0, 0.0, 8.148]], "symbols": ["Zn", "S", "Zn", "Se", "Zn", "Te", "Zn", "Se", "Zn", "S", "Zn", "Se", "Zn", "Se", "Zn", "S", "Zn", "Te", "Zn", "Te", "Zn", "Te", "Zn", "Te", "Zn", "S", "Zn", "S", "Zn", "Te", "Zn", "S"], "positions_A": [[-0.046, -0.1, 1.179], [0.05, 1.274, 3.069], [1.844, 2.808, 3.056], [1.951, 4.307, 1.088], [0.0, -0.151, 4.936], [0.018, 1.299, 7.121], [1.977, 3.007, 7.135], [1.952, 4.303, 5.028], [0.082, 5.885, 1.095], [0.016, 7.175, 3.065], [1.985, 8.445, 3.112], [1.961, 9.802, 1.072], [0.078, 5.873, 5.018], [0.018, 7.154, 7.121], [1.903, 8.653, 7.054], [1.948, 9.811, 5.023], [4.072, -0.266, 1.036], [3.978, 1.306, 3.066], [6.183, 2.635, 3.064], [6.026, 4.301, 1.09], [3.989, -0.308, 5.074], [3.948, 1.29, 7.121], [5.975, 2.85, 7.123], [6.028, 4.302, 5.02], [3.902, 5.772, 1.212], [3.975, 7.19, 3.066], [6.005, 8.455, 3.063], [6.052, 9.787, 1.079], [3.907, 5.758, 4.901], [3.982, 7.137, 7.122], [6.091, 8.646, 7.124], [6.035, 9.799, 5.033]]}}, "superlattice_before_relaxing": {"cell_A": [[7.99, 0.0, 0.0], [0.0, 11.3, 0.0], [0.0, 0.0, 31.887]], "symbols": ["Al", "As", "Ga", "As", "Ga", "P", "Ga", "P", "Ga", "As", "Ga", "P", "Ga", "P", "Ga", "P", "Ga", "As", "Ga", "As", "Ga", "As", "Al", "As", "Ga", "As", "Ga", "As", "Ga", "P", "Ga", "P", "Al", "As", "Ga", "As", "Ga", "P", "Ga", "P", "Ga", "As", "Ga", "P", "Ga", "P", "Ga", "P", "Ga", "As", "Ga", "As", "Ga", "As", "Al", "As", "Ga", "As", "Ga", "As", "Ga", "P", "Ga", "P", "Zn", "S", "Zn", "Se", "Zn", "Te", "Zn", "Se", "Zn", "S", "Zn", "Se", "Zn", "Se", "Zn", "S", "Zn", "Te", "Zn", "Te", "Zn", "Te", "Zn", "Te", "Zn", "S", "Zn", "S", "Zn", "Te", "Zn", "S", "Zn", "S", "Zn", "Se", "Zn", "Te", "Zn", "Se", "Zn", "S", "Zn", "Se", "Zn", "Se", "Zn", "S", "Zn", "Te", "Zn", "Te", "Zn", "Te", "Zn", "Te", "Zn", "S", "Zn", "S", "Zn", "Te", "Zn", "S"], "positions_A": [[0.054, 11.286, 0.924], [0.015, 1.398, 2.935], [1.995, 2.863, 2.978], [1.99, 4.258, 0.955], [0.004, 11.244, 4.919], [0.017, 1.393, 6.808], [1.955, 2.805, 6.772], [1.989, 4.258, 4.898], [0.002, 5.703, 0.929], [0.016, 7.097, 2.938], [1.992, 8.548, 2.926], [1.99, 9.88, 0.951], [0.051, 5.656, 4.917], [0.013, 7.095, 6.805], [1.999, 8.464, 6.816], [1.992, 9.882, 4.893], [3.94, 11.251, 0.966], [3.98, 1.399, 2.939], [5.995, 2.822, 2.926], [6.001, 4.259, 0.947], [3.992, 11.207, 4.883], [3.983, 1.401, 6.807], [6.042, 2.756, 6.816], [5.998, 4.262, 4.898], [3.994, 5.691, 0.923], [3.978, 7.093, 2.939], [5.997, 8.501, 2.975], [5.999, 9.886, 0.954], [3.942, 5.645, 4.924], [3.981, 7.092, 6.805], [5.99, 8.421, 6.773], [5.999, 9.882, 4.896], [0.054, 11.286, 8.72], [0.015, 1.398, 10.731], [1.995, 2.863, 10.774], [1.99, 4.258, 8.751], [0.004, 11.244, 12.715], [0.017, 1.393, 14.604], [1.955, 2.805, 14.568], [1.989, 4.258, 12.694], [0.002, 5.703, 8.724], [0.016, 7.097, 10.734], [1.992, 8.548, 10.721], [1.99, 9.88, 8.747], [0.051, 5.656, 12.713], [0.013, 7.095, 14.601], [1.999, 8.464, 14.612], [1.992, 9.882, 12.689], [3.94, 11.251, 8.762], [3.98, 1.399, 10.735], [5.995, 2.822, 10.722], [6.001, 4.259, 8.743], [3.992, 11.207, 12.679], [3.983, 1.401, 14.603], [6.042, 2.756, 14.612], [5.998, 4.262, 12.694], [3.994, 5.691, 8.718], [3.978, 7.093, 10.735], [5.997, 8.501, 10.771], [5.999, 9.886, 8.75], [3.942, 5.645, 12.72], [3.981, 7.092, 14.601], [5.99, 8.421, 14.568], [5.999, 9.882, 12.692], [7.945, 11.2, 16.771], [0.05, 1.274, 18.661], [1.844, 2.808, 18.648], [1.951, 4.307, 16.68], [0.0, 11.149, 20.528], [0.018, 1.299, 22.713], [1.977, 3.007, 22.726], [1.952, 4.303, 20.62], [0.082, 5.885, 16.687], [0.016, 7.175, 18.657], [1.985, 8.445, 18.704], [1.961, 9.802, 16.663], [0.078, 5.873, 20.609], [0.018, 7.154, 22.712], [1.903, 8.653, 22.646], [1.948, 9.811, 20.615], [4.072, 11.034, 16.628], [3.978, 1.306, 18.658], [6.183, 2.635, 18.656], [6.026, 4.301, 16.682], [3.989, 10.992, 20.666], [3.948, 1.29, 22.712], [5.975, 2.85, 22.715], [6.028, 4.302, 20.612], [3.902, 5.772, 16.803], [3.975, 7.19, 18.657], [6.005, 8.455, 18.655], [6.052, 9.787, 16.671], [3.907, 5.758, 20.493], [3.982, 7.137, 22.714], [6.091, 8.646, 22.716], [6.035, 9.799, 20.625], [7.945, 11.2, 24.919], [0.05, 1.274, 26.809], [1.844, 2.808, 26.795], [1.951, 4.307, 24.828], [0.0, 11.149, 28.676], [0.018, 1.299, 30.861], [1.977, 3.007, 30.874], [1.952, 4.303, 28.767], [0.082, 5.885, 24.834], [0.016, 7.175, 26.805], [1.985, 8.445, 26.852], [1.961, 9.802, 24.811], [0.078, 5.873, 28.757], [0.018, 7.154, 30.86], [1.903, 8.653, 30.793], [1.948, 9.811, 28.762], [4.072, 11.034, 24.776], [3.978, 1.306, 26.806], [6.183, 2.635, 26.803], [6.026, 4.301, 24.83], [3.989, 10.992, 28.814], [3.948, 1.29, 30.86], [5.975, 2.85, 30.862], [6.028, 4.302, 28.76], [3.902, 5.772, 24.951], [3.975, 7.19, 26.805], [6.005, 8.455, 26.803], [6.052, 9.787, 24.819], [3.907, 5.758, 28.641], [3.982, 7.137, 30.862], [6.091, 8.646, 30.863], [6.035, 9.799, 28.773]]}, "superlattice_after_relaxing": {"cell_A": [[7.99, 0.0, 0.0], [0.0, 11.3, 0.0], [0.0, 0.0, 31.887]], "symbols": ["Al", "As", "Ga", "As", "Ga", "P", "Ga", "P", "Ga", "As", "Ga", "P", "Ga", "P", "Ga", "P", "Ga", "As", "Ga", "As", "Ga", "As", "Al", "As", "Ga", "As", "Ga", "As", "Ga", "P", "Ga", "P", "Al", "As", "Ga", "As", "Ga", "P", "Ga", "P", "Ga", "As", "Ga", "P", "Ga", "P", "Ga", "P", "Ga", "As", "Ga", "As", "Ga", "As", "Al", "As", "Ga", "As", "Ga", "As", "Ga", "P", "Ga", "P", "Zn", "S", "Zn", "Se", "Zn", "Te", "Zn", "Se", "Zn", "S", "Zn", "Se", "Zn", "Se", "Zn", "S", "Zn", "Te", "Zn", "Te", "Zn", "Te", "Zn", "Te", "Zn", "S", "Zn", "S", "Zn", "Te", "Zn", "S", "Zn", "S", "Zn", "Se", "Zn", "Te", "Zn", "Se", "Zn", "S", "Zn", "Se", "Zn", "Se", "Zn", "S", "Zn", "Te", "Zn", "Te", "Zn", "Te", "Zn", "Te", "Zn", "S", "Zn", "S", "Zn", "Te", "Zn", "S"], "positions_A": [[0.044, 11.263, 1.109], [0.008, 1.473, 3.015], [1.987, 2.924, 3.006], [1.989, 4.29, 0.959], [-0.001, 11.295, 4.98], [0.011, 1.443, 6.867], [1.949, 2.856, 6.826], [1.985, 4.309, 4.943], [0.005, 5.702, 1.025], [0.01, 7.155, 2.981], [1.986, 8.593, 2.976], [1.978, 9.929, 1.033], [0.045, 5.703, 4.96], [0.01, 7.148, 6.847], [1.993, 8.518, 6.86], [1.987, 9.935, 4.941], [3.941, 11.231, 1.123], [3.98, 1.473, 2.999], [5.996, 2.887, 2.979], [5.998, 4.305, 1.004], [3.987, 11.263, 4.934], [3.979, 1.453, 6.855], [6.038, 2.806, 6.863], [5.992, 4.316, 4.955], [3.987, 5.663, 1.102], [3.975, 7.157, 3.022], [5.993, 8.556, 3.004], [6.003, 9.916, 0.976], [3.937, 5.695, 4.995], [3.975, 7.148, 6.866], [5.987, 8.476, 6.826], [5.994, 9.933, 4.94], [0.049, 11.337, 8.778], [0.011, 1.455, 10.78], [1.992, 2.919, 10.835], [1.985, 4.314, 8.808], [0.004, 11.306, 12.767], [0.002, 1.404, 14.679], [1.952, 2.783, 14.61], [1.988, 4.303, 12.782], [-0.003, 5.757, 8.77], [0.012, 7.138, 10.789], [1.986, 8.591, 10.756], [1.982, 9.929, 8.79], [0.04, 5.698, 12.778], [0.015, 7.144, 14.654], [1.989, 8.447, 14.52], [1.989, 9.954, 12.698], [3.934, 11.296, 8.802], [3.977, 1.455, 10.759], [5.99, 2.875, 10.747], [5.997, 4.316, 8.778], [3.985, 11.28, 12.705], [3.988, 1.394, 14.666], [6.033, 2.724, 14.55], [5.991, 4.31, 12.716], [3.99, 5.746, 8.776], [3.972, 7.137, 10.798], [5.993, 8.546, 10.845], [5.996, 9.933, 8.815], [3.944, 5.698, 12.796], [3.976, 7.146, 14.673], [5.999, 8.446, 14.606], [5.994, 9.951, 12.767], [7.937, 11.28, 16.541], [0.05, 1.202, 18.579], [1.848, 2.739, 18.621], [1.961, 4.244, 16.659], [0.007, 11.097, 20.461], [0.019, 1.245, 22.649], [1.982, 2.948, 22.668], [1.955, 4.25, 20.572], [0.088, 5.874, 16.605], [0.02, 7.119, 18.623], [1.983, 8.408, 18.649], [1.965, 9.793, 16.596], [0.08, 5.82, 20.577], [0.021, 7.098, 22.678], [1.908, 8.592, 22.604], [1.953, 9.755, 20.57], [4.069, 11.094, 16.466], [3.977, 1.229, 18.614], [6.18, 2.563, 18.63], [6.013, 4.263, 16.66], [3.998, 10.931, 20.624], [3.952, 1.232, 22.671], [5.973, 2.799, 22.684], [6.028, 4.246, 20.572], [3.89, 5.831, 16.602], [3.972, 7.135, 18.574], [6.007, 8.409, 18.604], [6.035, 9.763, 16.614], [3.908, 5.706, 20.413], [3.986, 7.076, 22.648], [6.093, 8.586, 22.658], [6.044, 9.742, 20.573], [7.955, 11.141, 24.851], [0.054, 1.21, 26.751], [1.85, 2.741, 26.72], [1.957, 4.247, 24.762], [0.024, 11.07, 28.612], [0.023, 1.318, 30.744], [2.002, 3.023, 30.792], [1.952, 4.256, 28.659], [0.085, 5.822, 24.795], [0.024, 7.122, 26.759], [1.991, 8.398, 26.832], [1.969, 9.743, 24.777], [0.081, 5.823, 28.714], [0.032, 7.105, 30.826], [1.912, 8.692, 30.934], [1.96, 9.727, 28.778], [4.076, 10.984, 24.74], [3.985, 1.239, 26.786], [6.189, 2.581, 26.794], [6.028, 4.24, 24.807], [4.007, 10.903, 28.784], [3.965, 1.299, 30.783], [5.977, 2.909, 30.966], [6.033, 4.246, 28.758], [3.904, 5.717, 24.89], [3.983, 7.14, 26.741], [6.016, 8.403, 26.728], [6.056, 9.736, 24.753], [3.91, 5.691, 28.557], [3.971, 7.101, 30.765], [6.087, 8.621, 30.803], [6.056, 9.731, 28.689]]}, "run_times": ["r²SCAN+rVV10 relaxation of a strained layer in VASP, 2 runs (32 atoms): 1,730 to 3,376 s each on 16 vCPUs (AMD EPYC, Intel Xeon).", "r²SCAN and HSE06 levels of a strained layer in VASP, 2 runs (32 atoms): 1,717 to 2,066 s each on 16 vCPUs (Intel Xeon).", "r²SCAN levels of a strained layer, without and with spin–orbit coupling, in VASP, 2 runs (32 atoms): 795 to 949 s each on 16 vCPUs (AMD EPYC).", "r²SCAN relaxation of the superlattice in VASP (128 atoms): 2,422 s on 60 vCPUs (Intel Xeon)."]}